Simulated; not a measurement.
{"formula": "SrNiC2", "space_group": "Amm2", "property": "orbital make-up of the electronic states", "method": {"name": "r²SCAN, with Löwdin's projections of the states", "program": "our DFT code", "known_error": "In our tests on 61 crystals, our DFT code and VASP agreed within 0.05 eV on a centre and 1 point on a share nine times in ten, but another choice of orbitals often changes a share by 10 to 60% of itself, and typically moves a centre by 0.1 eV, or by 0.3 for an early metal's d and 0.7 for a metal's p."}, "notes": ["Our DFT code projects the states on free atoms' orbitals, made orthogonal by Löwdin's method, and our own script averages over energy, so counts and shares are approximate.", "A shell's centre is the mean energy of the middle 80% of its filled states, over all its element's atoms, and its marks are the means around their 10% and 90% points. Its count includes its share of the bonds, so a formally empty shell has one too.", "Energies are from the valence-band top, and states are counted down to −12 eV, or −17 for C 2p. A shell may have gaps between its marks, so its centre is a mean and needn't be a level. Weight in a distant band can pull a mark far out, and the centre too.", "The shares of the highest filled and the lowest empty state are means over any states that are degenerate with them. Those within 0.3 eV can differ, since a flatter band nearby can outweigh that state.", "The rest of the states lies in shells that aren't named, such as most elements' outer s, or in no orbital, as between the atoms. Most metals' empty p shells aren't projected on, so their neighbours' counts and shares take in part of that weight.", "The empty d shell of Sr is projected on for the shares, and not for the counts.", "The d shell of Sr is wide enough to take in part of the neighbours' states, so its weight in the filled states can be too high.", "The remaining notes are on the crystal's structure and ground state.", "In an intermetallic compound, boride, carbide or silicide of a transition metal, the gap in r²SCAN can be too wide as well as too narrow."], "values": {"filled_shells": {"Ni 3d": {"electrons_per_atom": 8.8, "centre_eV": -1.87, "lower_mark_eV": -4.0, "upper_mark_eV": -0.8}, "C 2p": {"electrons_per_atom": 3.4, "centre_eV": -4.71, "lower_mark_eV": -9.4, "upper_mark_eV": -1.5}}, "shares_within_0.3_eV_of_the_valence_band_top_percent": {"Ni 3d": 62, "C 2p": 25, "Sr 4d": 5, "the rest": 8}, "shares_within_0.3_eV_of_the_conduction_band_bottom_percent": {"Sr 4d": 36, "C 2p": 25, "Ni 3d": 23, "the rest": 16}, "shares_of_the_highest_filled_state_percent": {"Ni 3d": 63, "C 2p": 27, "the rest": 10}, "shares_of_the_lowest_empty_state_percent": {"Sr 4d": 33, "Ni 3d": 30, "C 2p": 19, "the rest": 18}}, "structure": {"cell": {"a": 4.01, "b": 4.573, "c": 6.119}, "sites": [["Sr", "2a", 0, 0, 0], ["Ni", "2b", 0.5, 0, 0.3805], ["C", "4e", 0.5, 0.1452, 0.6871]], "relaxed_in": "r²SCAN", "starting_structure": "a calculated one from the Alexandria database"}, "ground_state": {"method": "r²SCAN", "program": "our DFT code", "energy_above_hull_meV_per_atom": 0, "magnetic_order": "none"}, "run_times": {"this_property": ["Our DFT code, r²SCAN single point with density of states, 2 runs (4 atoms, 448 k-points, 3,150-point k-mesh for the density of states): 37 to 39 s each on 4 vCPUs (AMD EPYC).", "Of these, the runs added for the analysis of the shells (methods run: r²SCAN) used 2.5 vCPU-minutes.", "Of these, the runs added for the analysis of the band edges (methods run: r²SCAN) used 2.6 vCPU-minutes.", "A calculation may also rest on runs that weren't added for it."]}}